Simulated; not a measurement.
{"formula": "Rh2CrGe", "space_group": "I4/mmm", "property": "plasma frequency and Fermi velocity", "method": {"name": "r²SCAN", "program": "The DFT code and BoltzTraP2 26.3.1", "known_error": "In our tests on 28 metals, its plasma frequencies missed the measured ones by 13% in the median and were mostly too high, most of all in the magnets Fe and FeSn, at 1.7 and 2.6 times the measured."}, "notes": ["BoltzTraP2 interpolated the bands from 450 irreducible k-points. The sums over the Fermi surface are at 300 K, without spin–orbit coupling. The plasma frequency is Drude's, unscreened. All electrons are taken to have one mean free path λ, which isn't calculated. Correlations that make electrons heavier are left out.", "These are the figures of the magnetic order that is given, and can change much with that order.", "The remaining notes are on the crystal's structure and ground state.", "r²SCAN can give a metal moments that are too large, or that the real one lacks, and can choose the wrong order."], "values": {"plasma_frequency_eV": 2.47, "rms_fermi_velocity_1e5_m_per_s": 2.89, "resistivity_times_mean_free_path_1e-16_ohm_m2": 26.8, "lowest_plasma_frequency_eV": 2.05, "highest_plasma_frequency_eV": 3.15, "resistivity_times_mean_free_path_along_best_axis_1e-16_ohm_m2": 19.5, "resistivity_times_mean_free_path_along_worst_axis_1e-16_ohm_m2": 32.9}, "structure": {"cell": {"a": 3.938, "c": 7.015}, "sites": [["Rh", "4d", 0, 0.5, 0.25], ["Cr", "2a", 0, 0, 0], ["Ge", "2b", 0, 0, 0.5]], "relaxed_in": "r²SCAN", "starting_structure": "a calculated one from the Alexandria database"}, "ground_state": {"method": "r²SCAN", "program": "dft", "energy_above_hull_meV_per_atom": 0, "magnetic_order": "antiferromagnetic"}, "notes_on_the_results": {"notes": ["The plasma frequency is 2.05 eV in the ab plane and 3.15 along c, with a root mean square of 2.47. On their own k-mesh, these sums have 0.38 states per eV and atom at the Fermi level.", "The resistivity times λ is 32.9 × 10⁻¹⁶ Ω m² in the ab plane and 19.5 along c, with a harmonic mean of 26.8."]}, "run_times": {"this_property": ["r²SCAN single point with band energies, 5 runs (8 atoms, 810 k-points, spin-polarised): from 12 s (bands at 75 k-points) to 22 s (bands at 320 k-points) on 16 vCPUs (AMD EPYC), summing to 85 s.", "BoltzTraP2, band interpolation and Boltzmann transport, 3 runs (8 atoms, 12 bands): from 6 s (75 irreducible k-points) to 8 s (450 irreducible k-points) on 4 vCPUs (AMD EPYC), summing to 21 s.", "Together these used 24 vCPU-minutes."]}}